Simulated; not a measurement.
{"formula": "BaLaMgNbO6", "space_group": "F-43m", "property": "Bader charges", "method": {"name": "r²SCAN, with Bader's analysis of the density", "program": "our DFT code", "known_error": "In our tests on over 100 crystals, our DFT code's and VASP's mean charges of an element differed by 0.01 e in the median, and by about 0.3 e at most, in perchlorates, where our DFT code's match a calculation with all the electrons."}, "notes": ["A Bader charge is not an oxidation state: in a salt it's usually smaller, and in an alloy it also counts how the atoms share the space.", "Our own script averages the atoms' charges, and gives any maximum of the density on a bond between two like atoms of a non-metal or metalloid to those atoms.", "The remaining notes are on the crystal's structure and ground state.", "In a wide-gap oxide of Ti, V, Nb, Ta, Mo or W, the gap in r²SCAN is typically 0 to 15% below the measured edge of absorption, by our tests."], "values": {"mean_charges_e": {"Ba": 1.57, "La": 2.19, "Mg": 1.76, "Nb": 2.83, "O": -1.39}, "mean_basin_volumes_Å3": {"Ba": 20.5, "La": 19.2, "Mg": 4.3, "Nb": 8.4, "O": 13.0}}, "structure": {"cell": {"a": 8.046}, "sites": [["Ba", "4a", 0, 0, 0], ["La", "4b", 0.5, 0.5, 0.5], ["Mg", "4c", 0.25, 0.25, 0.25], ["Nb", "4d", 0.75, 0.75, 0.75], ["O", "24g", 0.5042, 0.25, 0.25]], "relaxed_in": "r²SCAN", "starting_structure": "a calculated one from the Alexandria database"}, "ground_state": {"method": "r²SCAN", "program": "our DFT code", "energy_above_hull_meV_per_atom": 61, "magnetic_order": "none"}, "run_times": {"this_property": ["Our DFT code, r²SCAN single point with Bader charges (10 atoms, 7×7×7 k-mesh): 9 s on 4 vCPUs (AMD EPYC)."]}}